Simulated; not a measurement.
{"material": "amorphous Al₂Si₂O₇ on InGaAs₂", "family": "amorphous insulators on silicon, germanium and other cubic channels", "design": {"channel": "InGaAs2", "host": "Si", "guest": "Al", "share": 0.5, "nitrogen": 0}, "what": "one periodic stack of amorphous Al₂Si₂O₇ and InGaAs₂(001), with two interfaces", "formula": "Al30Ga24In24As40O117Si30", "method": "A stack is periodic, with two abrupt interfaces on InGaAs₂(001), and has no native oxide, interlayer, hydrogen or fixed charge. Both of the channel's faces end in Ga and In. The insulator has just enough extra anions to take the electrons of the faces' cut bonds. The channel is an unstrained, ordered cell of eight atoms, and not a random alloy. The insulator was melted and quenched between the faces by the learned potential PET-MAD, with every mass set to 25 u, under restraints that keep the channel whole, its back bonds free of anions, the anions apart and the film unpolarised. Then r²SCAN relaxed it for up to about eight steps at one k-point, with the channel's inner planes held, and lined up the two sides by the potentials at their atoms. The insulator's edges are medians over 6 cells of the glass alone, which PET-MAD quenched and r²SCAN relaxed. They are from PBE0 with 1/ε∞ of exact exchange, in one snapshot of PET-MAD's zero-point and 300 K vibrations. The channel's edges are HSE06's at r²SCAN's lattice, with the valence edge raised as spin–orbit coupling raises r²SCAN's. The code is our DFT code, but for the channel's lattice and spin–orbit shift and the glass's ε∞, which are VASP's.", "check_against_measurements": {"summary": "This method failed its check, against internal photoemission from one group on 12 channels and photoemission from seven groups on silicon. Between channels, a change in the insulator's conduction edge over the channel's valence edge was 0.68 eV off (root mean square), where 0.5 was allowed and predicting no change gives 0.70. A change of insulator was 0.69 eV off for electrons, against 0.64, and 0.87 for holes, against 0.92. Without silica, both were about twice as far off as predicting no change. Against internal photoemission, the conduction edges of insulators other than silica lay 0.5 eV too low on silicon, on average, and 0.5 eV too high on germanium. Barriers for holes were 0.7 eV too high on average, and Al₂O₃'s and HfO₂'s on silicon 0.9 to 2.3 eV too high. Nine of the alloy channels weren't compared, SiGe among them. The channel's gap, which the barrier for electrons subtracts, is unchecked, as are the density, the permittivity and the bonds.", "properties": {}}, "caveats": ["The potential feels no long-range field, and it sets where the ions near the interface end up, and so the interface's dipole. Melting eight pairs again in r²SCAN moved their mean barriers by up to 0.7 eV, and the standard errors leave that out.", "A stack has a gap if r²SCAN gives it over 0.3 eV at its one k-point. The others are averaged in, and the mean is unsound if they are the majority.", "By our own rule, a cell is partly crystallised if its cations' strongest Bragg peak is over half a perfect crystal's. Glassy ones have 0.15 to 0.4 of it, and some lie between.", "The hybrid's gaps of these glasses can miss those of real films by about 2 eV either way. Silica's is 9.9 eV against a measured 8.9 (Afanas'ev and Stesmans, 2000)."], "against_photoemission": "This very pair wasn't compared. In the check's Al₂O₃ on InGaAs₂, the insulator's conduction edge over the channel's valence edge is 0.27 eV below one group's measured value, and the barrier for holes is 1.33 eV above what follows from that group's gap of the insulator. This design may miss by another amount.", "this_stack": {"electron_barrier_ev": 4.163, "hole_barrier_ev": 3.871, "r2scan_gap_at_one_k_point_ev": 1.445}, "mean_of_all_stacks": {"electron_barrier_ev": 4.324, "hole_barrier_ev": 3.711, "percent_with_a_gap": 100.0}, "partly_crystallised": false, "strongest_bragg_peak_of_the_cations": 0.174, "mean_atom_of_the_channel_faces": {"bonds_to_insulator_anions": 2.188, "bonds_to_insulator_cations": 0.312, "bonds_along_the_face": 0.0, "share_with_under_four_bonds": 0.062}, "largest_force_left_ev_angstrom": 0.109, "quench_ps": 13.8, "structure_from_learned_potential": {"lattice_angstrom": [[11.782, 0.0, 0.0], [0.0, 11.782, 0.0], [0.0, 0.0, 32.736]], "sites_fractional": [["Ga", 0.9837, 0.0078, 0.4453], ["In", 0.2621, 0.33, 0.4705], ["Ga", 0.0134, 0.5448, 0.4335], ["In", 0.2989, 0.7865, 0.4467], ["Ga", 0.4874, 0.026, 0.4441], ["In", 0.7675, 0.2668, 0.4651], ["Ga", 0.5402, 0.4977, 0.4501], ["In", 0.7297, 0.747, 0.4376], ["As", 0.131, 0.3902, 0.405], ["As", 0.3752, 0.1656, 0.4091], ["As", 0.1346, 0.8926, 0.4056], ["As", 0.4071, 0.6272, 0.4077], ["As", 0.6314, 0.3604, 0.4058], ["As", 0.8813, 0.1467, 0.4067], ["As", 0.6083, 0.895, 0.4022], ["As", 0.8789, 0.6429, 0.3907], ["Ga", 0.0092, 0.2598, 0.3604], ["In", 0.2653, 0.0202, 0.361], ["Ga", 0.0155, 0.7668, 0.3574], ["In", 0.2632, 0.5121, 0.3595], ["Ga", 0.5029, 0.2526, 0.3601], ["In", 0.7588, 0.0107, 0.3599], ["Ga", 0.5045, 0.7547, 0.3587], ["In", 0.7474, 0.4943, 0.3579], ["As", 0.1151, 0.125, 0.3149], ["As", 0.385, 0.375, 0.3149], ["As", 0.1151, 0.625, 0.3149], ["As", 0.385, 0.875, 0.3149], ["As", 0.6151, 0.125, 0.3149], ["As", 0.885, 0.375, 0.3149], ["As", 0.6151, 0.625, 0.3149], ["As", 0.885, 0.875, 0.3149], ["Ga", 0.0, 0.0, 0.2699], ["In", 0.25, 0.25, 0.2699], ["Ga", 0.0, 0.5, 0.2699], ["In", 0.25, 0.75, 0.2699], ["Ga", 0.5, 0.0, 0.2699], ["In", 0.75, 0.25, 0.2699], ["Ga", 0.5, 0.5, 0.2699], ["In", 0.75, 0.75, 0.2699], ["As", 0.1151, 0.375, 0.2249], ["As", 0.385, 0.125, 0.2249], ["As", 0.1151, 0.875, 0.2249], ["As", 0.385, 0.625, 0.2249], ["As", 0.6151, 0.375, 0.2249], ["As", 0.885, 0.125, 0.2249], ["As", 0.6151, 0.875, 0.2249], ["As", 0.885, 0.625, 0.2249], ["Ga", 0.0, 0.25, 0.1799], ["In", 0.25, 0.0, 0.1799], ["Ga", 0.0, 0.75, 0.1799], ["In", 0.25, 0.5, 0.1799], ["Ga", 0.5, 0.25, 0.1799], ["In", 0.75, 0.0, 0.1799], ["Ga", 0.5, 0.75, 0.1799], ["In", 0.75, 0.5, 0.1799], ["As", 0.1151, 0.125, 0.135], ["As", 0.385, 0.375, 0.135], ["As", 0.1151, 0.625, 0.135], ["As", 0.385, 0.875, 0.135], ["As", 0.6151, 0.125, 0.135], ["As", 0.885, 0.375, 0.135], ["As", 0.6151, 0.625, 0.135], ["As", 0.885, 0.875, 0.135], ["Ga", 0.0002, 0.0021, 0.09], ["In", 0.2489, 0.2523, 0.0877], ["Ga", 0.0042, 0.4988, 0.0894], ["In", 0.2512, 0.7492, 0.0908], ["Ga", 0.5033, 0.9994, 0.0896], ["In", 0.7531, 0.2502, 0.0902], ["Ga", 0.4944, 0.5048, 0.0918], ["In", 0.7469, 0.7533, 0.0882], ["As", 0.115, 0.3789, 0.0423], ["As", 0.3889, 0.1229, 0.0406], ["As", 0.1294, 0.8865, 0.0476], ["As", 0.3782, 0.6195, 0.0472], ["As", 0.624, 0.3965, 0.047], ["As", 0.8789, 0.1171, 0.0466], ["As", 0.6183, 0.8841, 0.0425], ["As", 0.8895, 0.6271, 0.0429], ["Ga", 0.9865, 0.2489, 0.0039], ["In", 0.2696, 0.9783, 0.9932], ["Ga", 0.9962, 0.7766, 0.0072], ["In", 0.2482, 0.5047, 0.9951], ["Ga", 0.5517, 0.2285, 0.0152], ["In", 0.7627, 0.9907, 0.9923], ["Ga", 0.4763, 0.7664, 0.0075], ["In", 0.7702, 0.4958, 0.9941], ["O", 0.2105, 0.263, 0.9005], ["O", 0.5082, 0.885, 0.9137], ["O", 0.8468, 0.3318, 0.9813], ["O", 0.9242, 0.4892, 0.4768], ["Al", 0.3244, 0.8734, 0.6636], ["O", 0.5593, 0.4676, 0.5521], ["O", 0.298, 0.6796, 0.8155], ["O", 0.96, 0.8686, 0.6522], ["O", 0.2298, 0.2024, 0.5866], ["O", 0.7805, 0.0883, 0.68], ["O", 0.7682, 0.3514, 0.5852], ["O", 0.428, 0.0324, 0.8624], ["O", 0.4189, 0.1452, 0.6321], ["Al", 0.2687, 0.8257, 0.8045], ["O", 0.736, 0.9925, 0.7799], ["Si", 0.9597, 0.7679, 0.4768], ["Si", 0.9225, 0.5557, 0.7552], ["O", 0.6054, 0.3355, 0.6404], ["Al", 0.99, 0.0293, 0.8562], ["Si", 0.8023, 0.8744, 0.7726], ["Al", 0.1289, 0.7052, 0.5234], ["O", 0.4232, 0.6805, 0.9014], ["O", 0.4423, 0.8087, 0.5348], ["Al", 0.7018, 0.4434, 0.5512], ["Si", 0.5427, 0.9927, 0.8855], ["Al", 0.4845, 0.4022, 0.6597], ["Si", 0.2664, 0.5672, 0.7863], ["Si", 0.6488, 0.0498, 0.8117], ["O", 0.2245, 0.1832, 0.5035], ["Si", 0.3406, 0.7263, 0.5447], ["Si", 0.6881, 0.6554, 0.7596], ["Al", 0.08, 0.1929, 0.6202], ["Si", 0.3993, 0.5347, 0.9099], ["O", 0.7079, 0.633, 0.8087], ["O", 0.5243, 0.0707, 0.7902], ["O", 0.81, 0.7494, 0.9425], ["Si", 0.1306, 0.6325, 0.7113], ["Si", 0.7535, 0.6688, 0.9106], ["Si", 0.6462, 0.4375, 0.9035], ["Si", 0.0872, 0.4792, 0.6349], ["Si", 0.8536, 0.3194, 0.7451], ["Al", 0.6968, 0.3125, 0.8184], ["O", 0.5718, 0.5984, 0.7474], ["O", 0.3412, 0.0023, 0.6924], ["Si", 0.2379, 0.1202, 0.545], ["Al", 0.1459, 0.1471, 0.926], ["Al", 0.9132, 0.6026, 0.5784], ["O", 0.2969, 0.0938, 0.8059], ["O", 0.3478, 0.3522, 0.6378], ["O", 0.5327, 0.2479, 0.5397], ["O", 0.9416, 0.4279, 0.7407], ["O", 0.3378, 0.0248, 0.5485], ["O", 0.0632, 0.3399, 0.6299], ["O", 0.7986, 0.5925, 0.7395], ["O", 0.5525, 0.7761, 0.6107], ["O", 0.0488, 0.834, 0.5088], ["Al", 0.5978, 0.2875, 0.7297], ["O", 0.849, 0.0382, 0.8535], ["Si", 0.83, 0.6699, 0.8262], ["O", 0.955, 0.5074, 0.6199], ["Si", 0.5248, 0.9079, 0.608], ["Si", 0.3113, 0.2227, 0.629], ["O", 0.4533, 0.5292, 0.6347], ["Al", 0.9112, 0.8647, 0.9349], ["O", 0.2398, 0.6152, 0.7397], ["O", 0.6512, 0.3467, 0.9412], ["Si", 0.0836, 0.8698, 0.6699], ["O", 0.9165, 0.9041, 0.7484], ["Si", 0.4116, 0.0214, 0.8128], ["Si", 0.1139, 0.2751, 0.8654], ["O", 0.187, 0.9086, 0.6373], ["O", 0.7378, 0.3218, 0.7185], ["O", 0.8645, 0.72, 0.604], ["O", 0.1514, 0.5155, 0.8042], ["O", 0.1563, 0.8405, 0.7729], ["O", 0.7592, 0.1578, 0.5208], ["O", 0.1421, 0.0219, 0.5618], ["Si", 0.5322, 0.7528, 0.9195], ["Al", 0.5041, 0.4712, 0.7605], ["Si", 0.8883, 0.1696, 0.6782], ["O", 0.0682, 0.6254, 0.8804], ["Si", 0.713, 0.2745, 0.6222], ["O", 0.6139, 0.0856, 0.9095], ["Al", 0.6188, 0.1239, 0.5432], ["O", 0.21, 0.7436, 0.9194], ["Si", 0.8745, 0.8506, 0.6127], ["Al", 0.0547, 0.5187, 0.8435], ["O", 0.2253, 0.7985, 0.5604], ["Al", 0.9264, 0.3527, 0.5995], ["Si", 0.9988, 0.3999, 0.5069], ["O", 0.1746, 0.148, 0.7448], ["O", 0.0612, 0.6772, 0.4638], ["O", 0.2468, 0.8453, 0.8579], ["O", 0.6787, 0.1704, 0.8319], ["O", 0.3718, 0.636, 0.5796], ["O", 0.8259, 0.3123, 0.7925], ["O", 0.2907, 0.5415, 0.8807], ["Si", 0.1733, 0.1361, 0.7934], ["O", 0.9064, 0.8688, 0.449], ["O", 0.3629, 0.8405, 0.9831], ["Al", 0.2518, 0.9274, 0.586], ["O", 0.5192, 0.4808, 0.895], ["O", 0.7252, 0.5384, 0.9293], ["Al", 0.7898, 0.5557, 0.4944], ["O", 0.0237, 0.9156, 0.8932], ["O", 0.9948, 0.1181, 0.6539], ["O", 0.1046, 0.965, 0.7062], ["O", 0.7543, 0.9094, 0.6205], ["O", 0.0383, 0.3871, 0.8657], ["O", 0.5631, 0.9821, 0.6498], ["O", 0.5419, 0.1665, 0.7082], ["O", 0.2104, 0.0083, 0.9321], ["Al", 0.0542, 0.9346, 0.7608], ["O", 0.0532, 0.1488, 0.8805], ["O", 0.976, 0.0518, 0.5027], ["O", 0.9441, 0.2759, 0.493], ["O", 0.8148, 0.1967, 0.9196], ["O", 0.392, 0.8974, 0.7943], ["O", 0.6289, 0.955, 0.8481], ["O", 0.7283, 0.4096, 0.4993], ["Al", 0.4526, 0.6769, 0.6279], ["O", 0.5565, 0.9846, 0.5672], ["O", 0.552, 0.0498, 0.4965], ["O", 0.7099, 0.7898, 0.7503], ["O", 0.3866, 0.9264, 0.4709], ["O", 0.3553, 0.3914, 0.5576], ["O", 0.9746, 0.2045, 0.5771], ["O", 0.8415, 0.6463, 0.8738], ["O", 0.2711, 0.6792, 0.5038], ["O", 0.0836, 0.1747, 0.9718], ["O", 0.1298, 0.421, 0.4972], ["O", 0.5887, 0.3533, 0.7807], ["O", 0.0202, 0.7518, 0.9499], ["O", 0.1192, 0.5577, 0.9588], ["Al", 0.4699, 0.0799, 0.677], ["O", 0.1139, 0.5265, 0.6799], ["O", 0.9267, 0.2183, 0.722], ["O", 0.3752, 0.7407, 0.6661], ["O", 0.0153, 0.6414, 0.7376], ["O", 0.3803, 0.4933, 0.9556], ["O", 0.7873, 0.5644, 0.5492], ["O", 0.1906, 0.5133, 0.6061], ["O", 0.1454, 0.2503, 0.8177], ["O", 0.96, 0.4185, 0.5525], ["Si", 0.4742, 0.3723, 0.5347], ["Al", 0.0218, 0.9544, 0.5392], ["O", 0.7018, 0.3987, 0.862], ["O", 0.56, 0.7092, 0.9647], ["O", 0.3831, 0.915, 0.6137], ["O", 0.028, 0.6366, 0.5483], ["O", 0.4407, 0.403, 0.4848], ["Al", 0.4551, 0.9532, 0.5217], ["O", 0.6759, 0.1731, 0.9866], ["O", 0.0692, 0.0388, 0.8045], ["Al", 0.761, 0.0765, 0.8938], ["O", 0.8013, 0.9701, 0.9305], ["Al", 0.7061, 0.0316, 0.6408], ["O", 0.8511, 0.7998, 0.8125], ["Al", 0.1724, 0.8862, 0.9021], ["Al", 0.3341, 0.4852, 0.5992], ["Si", 0.1011, 0.6572, 0.927], ["O", 0.9204, 0.9016, 0.9889], ["Al", 0.2065, 0.0782, 0.701], ["O", 0.2067, 0.1726, 0.6577], ["Al", 0.91, 0.1691, 0.5296], ["O", 0.6373, 0.7142, 0.8906], ["O", 0.1357, 0.7506, 0.685], ["Si", 0.7499, 0.2567, 0.9553], ["O", 0.4991, 0.3967, 0.7121], ["O", 0.3751, 0.4876, 0.7835], ["Al", 0.2853, 0.6938, 0.872], ["O", 0.6852, 0.1474, 0.6034], ["O", 0.9309, 0.9238, 0.5761], ["O", 0.6611, 0.5964, 0.4652], ["O", 0.8433, 0.7025, 0.4886], ["O", 0.9282, 0.5777, 0.8072], ["O", 0.8408, 0.2745, 0.6452]]}, "structure_after_r2scan": {"lattice_angstrom": [[11.782, 0.0, 0.0], [0.0, 11.782, 0.0], [0.0, 0.0, 32.736]], "sites_fractional": [["Ga", 0.9747, 0.9906, 0.4461], ["In", 0.2506, 0.3069, 0.4726], ["Ga", 0.0021, 0.5272, 0.4341], ["In", 0.2883, 0.7688, 0.448], ["Ga", 0.4771, 0.0098, 0.4465], ["In", 0.7546, 0.2472, 0.4651], ["Ga", 0.5298, 0.4805, 0.4507], ["In", 0.7195, 0.7307, 0.4382], ["As", 0.1254, 0.3788, 0.4061], ["As", 0.37, 0.1552, 0.4111], ["As", 0.1274, 0.8806, 0.4071], ["As", 0.4021, 0.6171, 0.4079], ["As", 0.6239, 0.3475, 0.4057], ["As", 0.8776, 0.1352, 0.4072], ["As", 0.6027, 0.8854, 0.4037], ["As", 0.8722, 0.632, 0.391], ["Ga", 0.0034, 0.2533, 0.3607], ["In", 0.2582, 0.0123, 0.3622], ["Ga", 0.0086, 0.7595, 0.3583], ["In", 0.2561, 0.5046, 0.3603], ["Ga", 0.495, 0.2451, 0.3602], ["In", 0.7524, 0.003, 0.3604], ["Ga", 0.4991, 0.7489, 0.3592], ["In", 0.7386, 0.4844, 0.358], ["As", 0.1151, 0.125, 0.3149], ["As", 0.385, 0.375, 0.3149], ["As", 0.1151, 0.625, 0.3149], ["As", 0.385, 0.875, 0.3149], ["As", 0.6151, 0.125, 0.3149], ["As", 0.885, 0.375, 0.3149], ["As", 0.6151, 0.625, 0.3149], ["As", 0.885, 0.875, 0.3149], ["Ga", 0.0, 0.0, 0.2699], ["In", 0.25, 0.25, 0.2699], ["Ga", 0.0, 0.5, 0.2699], ["In", 0.25, 0.75, 0.2699], ["Ga", 0.5, 0.0, 0.2699], ["In", 0.75, 0.25, 0.2699], ["Ga", 0.5, 0.5, 0.2699], ["In", 0.75, 0.75, 0.2699], ["As", 0.1151, 0.375, 0.2249], ["As", 0.385, 0.125, 0.2249], ["As", 0.1151, 0.875, 0.2249], ["As", 0.385, 0.625, 0.2249], ["As", 0.6151, 0.375, 0.2249], ["As", 0.885, 0.125, 0.2249], ["As", 0.6151, 0.875, 0.2249], ["As", 0.885, 0.625, 0.2249], ["Ga", 0.0, 0.25, 0.1799], ["In", 0.25, 0.0, 0.1799], ["Ga", 0.0, 0.75, 0.1799], ["In", 0.25, 0.5, 0.1799], ["Ga", 0.5, 0.25, 0.1799], ["In", 0.75, 0.0, 0.1799], ["Ga", 0.5, 0.75, 0.1799], ["In", 0.75, 0.5, 0.1799], ["As", 0.1151, 0.125, 0.135], ["As", 0.385, 0.375, 0.135], ["As", 0.1151, 0.625, 0.135], ["As", 0.385, 0.875, 0.135], ["As", 0.6151, 0.125, 0.135], ["As", 0.885, 0.375, 0.135], ["As", 0.6151, 0.625, 0.135], ["As", 0.885, 0.875, 0.135], ["Ga", 0.9984, 0.0016, 0.0903], ["In", 0.2492, 0.2493, 0.0876], ["Ga", 0.0028, 0.4957, 0.0897], ["In", 0.2502, 0.7496, 0.0906], ["Ga", 0.5007, 0.9986, 0.0892], ["In", 0.7514, 0.2506, 0.0899], ["Ga", 0.4935, 0.504, 0.0915], ["In", 0.7476, 0.7497, 0.0881], ["As", 0.1042, 0.3662, 0.0432], ["As", 0.3808, 0.1161, 0.0397], ["As", 0.1203, 0.8816, 0.0476], ["As", 0.3686, 0.6103, 0.0474], ["As", 0.6184, 0.3906, 0.046], ["As", 0.8702, 0.1089, 0.047], ["As", 0.6088, 0.8737, 0.0437], ["As", 0.8828, 0.6147, 0.0433], ["Ga", 0.9766, 0.2361, 0.0031], ["In", 0.2548, 0.9718, 0.992], ["Ga", 0.9871, 0.7656, 0.0089], ["In", 0.2334, 0.4928, 0.9971], ["Ga", 0.5417, 0.2233, 0.0144], ["In", 0.7502, 0.9781, 0.9942], ["Ga", 0.4642, 0.7575, 0.0085], ["In", 0.7645, 0.4827, 0.9929], ["O", 0.1786, 0.2393, 0.8962], ["O", 0.4815, 0.8589, 0.9148], ["O", 0.8348, 0.3158, 0.979], ["O", 0.9129, 0.468, 0.4772], ["Al", 0.3039, 0.8398, 0.6638], ["O", 0.5462, 0.4446, 0.5538], ["O", 0.273, 0.652, 0.8165], ["O", 0.9386, 0.8412, 0.6529], ["O", 0.2116, 0.1749, 0.5872], ["O", 0.7562, 0.0581, 0.6796], ["O", 0.7495, 0.3273, 0.5866], ["O", 0.3959, 0.0007, 0.8638], ["O", 0.3973, 0.1125, 0.6334], ["Al", 0.2286, 0.7949, 0.8052], ["O", 0.6966, 0.9618, 0.7784], ["Si", 0.9462, 0.7497, 0.4773], ["Si", 0.8926, 0.524, 0.7548], ["O", 0.5839, 0.3028, 0.6415], ["Al", 0.9605, 0.9995, 0.856], ["Si", 0.7686, 0.8473, 0.7704], ["Al", 0.1131, 0.6788, 0.522], ["O", 0.4009, 0.6541, 0.9032], ["O", 0.4257, 0.7821, 0.5353], ["Al", 0.6885, 0.4208, 0.5514], ["Si", 0.5142, 0.9638, 0.8852], ["Al", 0.4621, 0.3704, 0.6596], ["Si", 0.2387, 0.5386, 0.7881], ["Si", 0.6115, 0.0194, 0.8109], ["O", 0.2121, 0.1559, 0.5041], ["Si", 0.3238, 0.6995, 0.545], ["Si", 0.6577, 0.6248, 0.7591], ["Al", 0.0573, 0.1622, 0.6213], ["Si", 0.3778, 0.509, 0.911], ["O", 0.6785, 0.6054, 0.8084], ["O", 0.485, 0.0424, 0.7914], ["O", 0.7923, 0.7209, 0.9424], ["Si", 0.1037, 0.5996, 0.7118], ["Si", 0.732, 0.6452, 0.9096], ["Si", 0.6245, 0.4121, 0.9033], ["Si", 0.0689, 0.4475, 0.6358], ["Si", 0.8255, 0.286, 0.7461], ["Al", 0.6669, 0.2809, 0.8185], ["O", 0.5407, 0.5679, 0.7478], ["O", 0.3195, 0.9681, 0.6931], ["Si", 0.2224, 0.0926, 0.5458], ["Al", 0.121, 0.1237, 0.9236], ["Al", 0.903, 0.5744, 0.5778], ["O", 0.2603, 0.0808, 0.8137], ["O", 0.3266, 0.32, 0.6382], ["O", 0.5201, 0.2254, 0.5403], ["O", 0.9125, 0.3952, 0.7422], ["O", 0.3215, 0.9968, 0.55], ["O", 0.0424, 0.3091, 0.6313], ["O", 0.768, 0.56, 0.7397], ["O", 0.5327, 0.7438, 0.6125], ["O", 0.0307, 0.8102, 0.5117], ["Al", 0.5704, 0.2574, 0.7302], ["O", 0.8191, 0.0065, 0.8539], ["Si", 0.8013, 0.6441, 0.8244], ["O", 0.9379, 0.4796, 0.6206], ["Si", 0.5057, 0.8757, 0.609], ["Si", 0.2901, 0.1906, 0.6298], ["O", 0.4327, 0.4973, 0.6346], ["Al", 0.8888, 0.8405, 0.9361], ["O", 0.2101, 0.5872, 0.7419], ["O", 0.6317, 0.3236, 0.9418], ["Si", 0.0624, 0.8374, 0.6702], ["O", 0.8825, 0.8825, 0.7468], ["Si", 0.3709, 0.999, 0.8145], ["Si", 0.0761, 0.2491, 0.8633], ["O", 0.1666, 0.8771, 0.6381], ["O", 0.7105, 0.2906, 0.7193], ["O", 0.8567, 0.6955, 0.6017], ["O", 0.1243, 0.4896, 0.8073], ["O", 0.1082, 0.7985, 0.7772], ["O", 0.744, 0.1374, 0.5211], ["O", 0.1255, 0.9951, 0.5628], ["Si", 0.5098, 0.728, 0.9205], ["Al", 0.4739, 0.4401, 0.7605], ["Si", 0.8646, 0.1389, 0.6789], ["O", 0.0404, 0.5966, 0.8835], ["Si", 0.6932, 0.2468, 0.6225], ["O", 0.5884, 0.0557, 0.9088], ["Al", 0.6053, 0.1012, 0.5439], ["O", 0.1889, 0.7161, 0.921], ["Si", 0.8566, 0.8251, 0.6123], ["Al", 0.0232, 0.4939, 0.845], ["O", 0.2088, 0.7708, 0.5609], ["Al", 0.9075, 0.3252, 0.6001], ["Si", 0.9851, 0.3768, 0.5077], ["O", 0.1543, 0.1128, 0.7454], ["O", 0.0493, 0.659, 0.4654], ["O", 0.2167, 0.8149, 0.8588], ["O", 0.6452, 0.1389, 0.8309], ["O", 0.3521, 0.6069, 0.5797], ["O", 0.797, 0.2769, 0.7934], ["O", 0.2679, 0.5153, 0.8825], ["Si", 0.1396, 0.1092, 0.7938], ["O", 0.8955, 0.852, 0.4499], ["O", 0.3465, 0.8309, 0.9867], ["Al", 0.2337, 0.8992, 0.5867], ["O", 0.4973, 0.4555, 0.8958], ["O", 0.7048, 0.5145, 0.9278], ["Al", 0.7777, 0.5353, 0.4946], ["O", 0.9974, 0.8888, 0.8939], ["O", 0.974, 0.0884, 0.6559], ["O", 0.0841, 0.9289, 0.7079], ["O", 0.7336, 0.8774, 0.6206], ["O", 0.0, 0.3611, 0.8658], ["O", 0.5432, 0.9514, 0.6506], ["O", 0.5142, 0.135, 0.7104], ["O", 0.1849, 0.9847, 0.9312], ["Al", 0.021, 0.9027, 0.7611], ["O", 0.021, 0.1211, 0.8802], ["O", 0.9608, 0.0297, 0.5037], ["O", 0.9303, 0.2533, 0.4936], ["O", 0.7918, 0.171, 0.9193], ["O", 0.339, 0.8819, 0.7926], ["O", 0.5942, 0.923, 0.8468], ["O", 0.7142, 0.3894, 0.4994], ["Al", 0.431, 0.645, 0.6283], ["O", 0.5393, 0.954, 0.5691], ["O", 0.5394, 0.0258, 0.4993], ["O", 0.6792, 0.7586, 0.7486], ["O", 0.3771, 0.9071, 0.4719], ["O", 0.3412, 0.3642, 0.557], ["O", 0.9541, 0.1774, 0.5784], ["O", 0.8169, 0.6244, 0.8719], ["O", 0.257, 0.6547, 0.5033], ["O", 0.0722, 0.1577, 0.9715], ["O", 0.1171, 0.3942, 0.4995], ["O", 0.56, 0.3241, 0.7811], ["O", 0.0026, 0.7326, 0.952], ["O", 0.0966, 0.5357, 0.9621], ["Al", 0.4483, 0.0468, 0.6781], ["O", 0.0948, 0.4909, 0.6815], ["O", 0.8992, 0.185, 0.7235], ["O", 0.3527, 0.7066, 0.6668], ["O", 0.9846, 0.6076, 0.7357], ["O", 0.3614, 0.4677, 0.9569], ["O", 0.7752, 0.5406, 0.5494], ["O", 0.1731, 0.4809, 0.6077], ["O", 0.0972, 0.2245, 0.8148], ["O", 0.9419, 0.3912, 0.5532], ["Si", 0.4626, 0.3501, 0.535], ["Al", 0.0029, 0.9318, 0.5406], ["O", 0.6758, 0.3682, 0.8619], ["O", 0.5402, 0.6892, 0.966], ["O", 0.3637, 0.8823, 0.6146], ["O", 0.0201, 0.6036, 0.5486], ["O", 0.432, 0.3841, 0.4855], ["Al", 0.4416, 0.9276, 0.5235], ["O", 0.6653, 0.1575, 0.9884], ["O", 0.0393, 0.0078, 0.8043], ["Al", 0.7362, 0.0488, 0.8948], ["O", 0.7789, 0.9461, 0.9323], ["Al", 0.685, 0.0014, 0.6397], ["O", 0.8205, 0.7737, 0.8101], ["Al", 0.146, 0.8588, 0.9032], ["Al", 0.3153, 0.4553, 0.5987], ["Si", 0.0781, 0.6326, 0.9291], ["O", 0.9023, 0.8828, 0.9897], ["Al", 0.1846, 0.0435, 0.7013], ["O", 0.1852, 0.139, 0.6582], ["Al", 0.8939, 0.1469, 0.5298], ["O", 0.6146, 0.6917, 0.8912], ["O", 0.1104, 0.7162, 0.6848], ["Si", 0.7353, 0.2384, 0.955], ["O", 0.4724, 0.366, 0.7122], ["O", 0.3458, 0.4568, 0.7845], ["Al", 0.2626, 0.6666, 0.8731], ["O", 0.6669, 0.1195, 0.6028], ["O", 0.9105, 0.9073, 0.5778], ["O", 0.6506, 0.5795, 0.4657], ["O", 0.8313, 0.683, 0.4895], ["O", 0.8995, 0.5506, 0.8065], ["O", 0.8195, 0.2449, 0.6462]]}, "definitions": "The barrier for holes is the channel's valence edge less the insulator's, and that for electrons is the insulator's conduction edge less the channel's. By our own rule, the glass's valence edge passes over one filled level for every 20 anions, which in oxides usually puts it 0.2 to 0.7 eV under the highest, and with nitrogen can put it further. Its conduction edge passes over up to as many empty levels that are spread over fewer than ten atoms.", "run_times": ["r²SCAN and HSE06 on the channel's crystal in our DFT code (8 atoms): 279 s on 16 vCPUs (AMD EPYC).", "melt, quench and vibrations of the glass with PET-MAD, 6 runs (121 atoms): 1,973 to 2,787 s each on 4 vCPUs (AMD EPYC).", "r²SCAN relaxation of the glass in our DFT code, 6 runs (121 atoms): 88 to 274 s each on 16 vCPUs (AMD EPYC).", "levels of the glass in our DFT code, once with HSE06 and twice with dielectric-dependent PBE0, 6 runs (121 atoms): 221 to 248 s each on 16 vCPUs (AMD EPYC).", "melt and quench of the insulator on the channel with PET-MAD, 10 runs (265 atoms): 901 to 1,931 s each on 16 vCPUs (AMD EPYC, Intel Xeon).", "r²SCAN relaxation of the stack in our DFT code, 10 runs (265 atoms): 220 to 509 s each on 16 vCPUs (AMD EPYC, Intel Xeon)."]}